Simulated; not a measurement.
{"formula": "K2BaCr2O8", "space_group": "R-3m", "property": "refractive index and optical absorption", "method": {"name": "r²SCAN by independent particles, moved to HSE06's gap, without excitons, local fields, phonons or spin–orbit coupling", "program": "dft", "known_error": "In our tests on 54 crystals with direct gaps over 1.2 eV, it missed the refractive index measured below the gap by 3% on average, while Abbe numbers were about a quarter too high, and absorption near the edge was often only half the measured."}, "notes": ["The chromate ion also absorbs light below this gap, by an excitation within the ion, so the gap is no edge of absorption. The onsets and the Abbe number are then too high, and the index too low.", "The onsets share the error of HSE06's gap. We have no test on chromates, and in our tests on 35 oxides of other early transition metals with wide gaps, HSE06 lay 1.0 eV above the measured edge of absorption on average.", "Coordinates of k are in the reciprocal axes of the conventional cell.", "The remaining notes are on the crystal's structure and ground state.", "In a chromate or an alkali metal's vanadate, the gap in r²SCAN can be too wide, as four were by 15 to 23% in our tests."], "structure": {"cell": {"a": 5.698, "c": 21.536}, "sites": [["K", "6c", 0, 0, 0.2011], ["Ba", "3a", 0, 0, 0], ["Cr", "6c", 0, 0, 0.4062], ["O", "6c", 0, 0, 0.33], ["O", "18h", 0.157, 0.843, 0.5688]], "relaxed_in": "r²SCAN", "starting_structure": "a calculated one from the Materials Cloud three-dimensional crystals database, as copied in the data set Massive Atomic Diversity"}, "values": {"refractive_index_at_long_wavelengths": 1.94, "electronic_permittivity": 3.76, "refractive_index_at_589_nm": 2.0, "refractive_index_at_589_nm_by_polarisation": {"across c": 2.01, "along c": 1.99}, "birefringence_at_long_wavelengths": 0.013, "birefringence_at_589_nm": 0.016, "abbe_number": 21, "onset_of_direct_absorption_at_1_per_μm_eV": 4.57, "onset_above_band_gap_eV": 0.18, "onset_of_direct_absorption_at_10_per_μm_eV": 4.6, "direct_absorption_at_589_nm_per_μm": 0, "efficiency_of_an_ideal_solar_cell_0.5_μm_thick_by_direct_absorption_percent": 0.0}, "ground_state": {"method": "r²SCAN", "program": "dft", "energy_above_hull_meV_per_atom": 0, "magnetic_order": "none"}, "notes_on_the_results": {"notes": ["Every transition is moved up by 1.18 eV, which makes the least direct gap 4.57 eV, as in HSE06. The band gap in HSE06 is 4.39 eV, and without phonons nothing is absorbed between the two.", "The transition across r²SCAN's least direct gap, at the zone-boundary point k = (0, 0, 1.5), is weak: its Kane energy 2|p|²/m is 0.64 eV, as a mean over polarisations (0.97 across c and 0.00 along c). That is summed over the 2 transitions within about 0.03 eV of the lowest. The first transition at that point whose mean Kane energy is 1 eV or more lies 0.17 eV higher. But absorption is strong just above that gap, so the transition across the least direct gap doesn't describe the edge.", "The polarisations' onsets lie close together: their spread, from where one reaches 1 per μm to where all do, is 0.03 eV.", "Up to 12 eV, the mean ε₂, smoothed, has 6 peaks, of which the lowest in energy and the most prominent are 7.2 at 4.9 eV, 5.2 at 6.8 eV, 5.9 at 8.1 eV and 3.4 at 9.6 eV."]}, "run_times": {"this_property": ["HSE06 single point with band energies (13 atoms, 36 k-points, bands at 3 k-points): 17 s on 16 vCPUs (AMD EPYC).", "r²SCAN single point with independent-particle optics, 2 runs (13 atoms, 108 k-points): 8 s (1 k-point for the optics, 37 empty bands) and 7.2 min (58 empty bands) on 4 vCPUs (AMD EPYC).", "Together these used 34 vCPU-minutes."]}}